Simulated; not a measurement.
{"material": "amorphous Ga₁O₁.₀₉N₀.₂₇ on GaN", "family": "amorphous insulators on GaN and silicon carbide", "design": {"channel": "GaN", "host": "Ga", "guest": null, "share": 0.3, "nitrogen": 0.2}, "what": "one cell of amorphous Ga₁O₁.₀₉N₀.₂₇", "formula": "Ga55N15O60", "method": "Quenched from the melt with the learned potential PET-MAD, which also gave the vibrations, and relaxed with its cell in r²SCAN (our DFT code). The gap with vibrations is from one snapshot, so its difference from the gap at rest is noisy. A gap is at Γ. It passes over one filled level for every 20 anions, and up to as many empty ones that are spread over fewer than ten atoms. The optical permittivity is from r²SCAN in VASP.", "check_against_measurements": {"summary": "Barriers for holes were compared with 18 photoemission values from three groups, mostly of simple oxides on GaN. A change of insulator within one group's values was 0.63 eV off, against 1.03 eV for predicting no change, but among the metal oxides alone it was hardly better than predicting no change. Barriers for electrons failed the same check (1.6 eV off, no better than no change), and oxynitrides, the interface's own dipole and the other properties are unchecked.", "properties": {"barrier for holes": {"bar": "missed, with an error in a change of 0.63 eV, where 0.5 was allowed and predicting no change gives 1.03", "least_change_taken_as_resolved": "0.65 eV"}}, "failed": {"barrier for electrons": "an error in a change of 1.63 eV, against a bar of 0.50 and 1.60 for predicting no change"}}, "known_limit": "Against 12 measured cases on GaN and SiC, ten of this method's conduction edges were within about 0.8 eV, as often high as low. MgO's was about 3 eV too low, and that of an oxide of Al and Ti 1.5 eV too high. So a change in the barrier for electrons between insulators was no better than predicting none.", "caveats": ["By our own rule, a cell is partly crystallised if its cations' strongest Bragg peak is over half a perfect crystal's. Glassy ones have 0.15 to 0.4 of it, and some lie between.", "The hybrid's gaps of these glasses can miss those of real films by about 2 eV either way. Silica's is 9.9 eV against a measured 8.9 (Afanas'ev and Stesmans, 2000), and MgO's barriers on GaN are 2.3 eV for holes and 0.1 for electrons, against a measured 1.2 and 2.8 (Supardan and colleagues, 2019)."], "quench_ps": 14.7, "partly_crystallised": false, "density_g_cm3": 5.272, "optical_permittivity_zz": 3.966, "gap_ev": {"r2scan": 2.187, "hse06": 3.24, "dielectric_dependent_pbe0": 3.987, "dielectric_dependent_pbe0_with_vibrations": 3.686}, "cations": {"Ga": {"anions_around": 4.364, "median_bond_angstrom": 1.907}}, "largest_force_left_ev_angstrom": 0.037, "structure_from_learned_potential": {"lattice_angstrom": [[11.669, 0.0, 0.0], [0.0, 11.669, 0.0], [0.0, 0.0, 11.669]], "sites_fractional": [["Ga", 0.7696, 0.3027, 0.9736], ["Ga", 0.0121, 0.7144, 0.9275], ["Ga", 0.7057, 0.9978, 0.3717], ["O", 0.1174, 0.7755, 0.0392], ["O", 0.4386, 0.2988, 0.7627], ["Ga", 0.7469, 0.828, 0.9025], ["Ga", 0.6926, 0.5746, 0.7846], ["O", 0.2761, 0.5453, 0.143], ["Ga", 0.0012, 0.5344, 0.162], ["Ga", 0.8482, 0.3687, 0.6288], ["O", 0.101, 0.4091, 0.3475], ["Ga", 0.4854, 0.7144, 0.904], ["O", 0.7627, 0.9618, 0.8066], ["O", 0.2511, 0.9048, 0.8517], ["Ga", 0.8126, 0.2033, 0.2519], ["O", 0.9058, 0.1219, 0.7311], ["Ga", 0.467, 0.0897, 0.3634], ["O", 0.0886, 0.4111, 0.1188], ["N", 0.8604, 0.9602, 0.4417], ["O", 0.7635, 0.9122, 0.0442], ["O", 0.0045, 0.3483, 0.7064], ["N", 0.073, 0.1143, 0.5665], ["Ga", 0.8751, 0.595, 0.6231], ["Ga", 0.77, 0.7709, 0.243], ["Ga", 0.3487, 0.5955, 0.5441], ["N", 0.845, 0.4968, 0.7506], ["O", 0.8025, 0.7176, 0.3925], ["Ga", 0.0157, 0.2028, 0.9662], ["O", 0.5342, 0.0251, 0.0642], ["Ga", 0.7318, 0.1035, 0.7438], ["N", 0.2477, 0.0122, 0.058], ["O", 0.7203, 0.4495, 0.0165], ["Ga", 0.5253, 0.5726, 0.3489], ["O", 0.7115, 0.2379, 0.8394], ["O", 0.1323, 0.4753, 0.8956], ["O", 0.5601, 0.7133, 0.4404], ["Ga", 0.1734, 0.9939, 0.6224], ["O", 0.9042, 0.2615, 0.516], ["N", 0.5591, 0.9814, 0.4461], ["O", 0.6774, 0.8439, 0.6061], ["O", 0.4909, 0.2239, 0.4543], ["O", 0.3029, 0.5196, 0.6853], ["Ga", 0.4205, 0.4592, 0.7723], ["Ga", 0.5723, 0.7189, 0.6048], ["O", 0.3187, 0.3882, 0.3197], ["O", 0.3832, 0.7794, 0.0451], ["Ga", 0.1873, 0.1717, 0.4621], ["Ga", 0.5717, 0.9706, 0.6066], ["Ga", 0.5991, 0.301, 0.7418], ["Ga", 0.2163, 0.5229, 0.3083], ["Ga", 0.3847, 0.3485, 0.4629], ["Ga", 0.5818, 0.1734, 0.1083], ["Ga", 0.2531, 0.8521, 0.9997], ["O", 0.921, 0.8183, 0.2137], ["O", 0.6945, 0.5998, 0.6093], ["Ga", 0.6395, 0.1996, 0.5199], ["O", 0.3499, 0.441, 0.9137], ["Ga", 0.2538, 0.934, 0.3532], ["O", 0.5801, 0.4586, 0.7955], ["O", 0.4091, 0.7282, 0.605], ["Ga", 0.075, 0.7766, 0.1935], ["O", 0.5015, 0.5909, 0.0084], ["O", 0.8595, 0.5322, 0.2229], ["Ga", 0.7874, 0.595, 0.0459], ["Ga", 0.9821, 0.4463, 0.8343], ["O", 0.9271, 0.3004, 0.285], ["O", 0.7518, 0.0961, 0.5798], ["N", 0.6822, 0.3366, 0.6016], ["Ga", 0.8111, 0.822, 0.5173], ["Ga", 0.3938, 0.2837, 0.9335], ["O", 0.2508, 0.6153, 0.4277], ["Ga", 0.3977, 0.3254, 0.2011], ["Ga", 0.5657, 0.4546, 0.0539], ["N", 0.7453, 0.1927, 0.098], ["O", 0.2017, 0.8343, 0.6203], ["N", 0.4662, 0.4892, 0.4925], ["O", 0.8882, 0.059, 0.2217], ["O", 0.262, 0.2856, 0.5311], ["Ga", 0.3337, 0.819, 0.7199], ["O", 0.7549, 0.6648, 0.9024], ["Ga", 0.83, 0.0469, 0.0722], ["O", 0.9367, 0.0649, 0.9587], ["Ga", 0.4236, 0.0976, 0.7407], ["Ga", 0.24, 0.0629, 0.883], ["N", 0.6537, 0.8858, 0.2543], ["Ga", 0.1441, 0.0604, 0.1729], ["Ga", 0.2134, 0.5872, 0.8028], ["O", 0.2652, 0.0251, 0.478], ["O", 0.2669, 0.084, 0.7148], ["Ga", 0.9249, 0.9781, 0.8209], ["O", 0.5367, 0.2989, 0.0095], ["O", 0.705, 0.1607, 0.3592], ["Ga", 0.2235, 0.4405, 0.0285], ["Ga", 0.6259, 0.4705, 0.5325], ["O", 0.3344, 0.697, 0.8346], ["Ga", 0.5177, 0.8361, 0.3434], ["N", 0.8887, 0.4928, 0.4989], ["Ga", 0.9692, 0.3756, 0.4254], ["O", 0.461, 0.6852, 0.2588], ["O", 0.7001, 0.6813, 0.139], ["O", 0.9205, 0.7454, 0.6065], ["O", 0.092, 0.6315, 0.2485], ["Ga", 0.0518, 0.1991, 0.7071], ["O", 0.5686, 0.6838, 0.7676], ["O", 0.1639, 0.1681, 0.3006], ["Ga", 0.908, 0.0986, 0.5461], ["O", 0.0399, 0.938, 0.7212], ["O", 0.062, 0.1819, 0.1128], ["O", 0.1225, 0.1758, 0.8548], ["O", 0.3, 0.3028, 0.0719], ["N", 0.0739, 0.6634, 0.7868], ["Ga", 0.3908, 0.0324, 0.1372], ["O", 0.4487, 0.9316, 0.7065], ["O", 0.9255, 0.3297, 0.9425], ["N", 0.4557, 0.1718, 0.216], ["Ga", 0.9536, 0.9427, 0.3119], ["O", 0.9476, 0.6008, 0.0233], ["O", 0.3857, 0.1296, 0.8977], ["Ga", 0.0823, 0.2942, 0.2297], ["O", 0.5068, 0.4461, 0.199], ["Ga", 0.8117, 0.5584, 0.3702], ["O", 0.5886, 0.8257, 0.9505], ["N", 0.3941, 0.9451, 0.2827], ["Ga", 0.6132, 0.8896, 0.0938], ["O", 0.9135, 0.8295, 0.8892], ["N", 0.1142, 0.9215, 0.2715], ["Ga", 0.0606, 0.7861, 0.6883], ["Ga", 0.3997, 0.6416, 0.1235], ["N", 0.5718, 0.1231, 0.6813], ["O", 0.6659, 0.4978, 0.3782]]}, "structure_after_r2scan": {"lattice_angstrom": [[11.708, -0.128, -0.113], [-0.128, 11.639, -0.06], [-0.113, -0.06, 11.571]], "sites_fractional": [["Ga", 0.7701, 0.3036, 0.9757], ["Ga", 0.0107, 0.7131, 0.9236], ["Ga", 0.705, 0.9969, 0.3731], ["O", 0.1151, 0.7756, 0.0383], ["O", 0.4372, 0.2923, 0.7603], ["Ga", 0.7457, 0.8272, 0.9021], ["Ga", 0.6926, 0.5717, 0.784], ["O", 0.277, 0.5458, 0.1422], ["Ga", 0.0031, 0.5322, 0.1595], ["Ga", 0.8484, 0.3695, 0.6282], ["O", 0.1044, 0.41, 0.3521], ["Ga", 0.4851, 0.7107, 0.8998], ["O", 0.7622, 0.9621, 0.8077], ["O", 0.2519, 0.903, 0.8507], ["Ga", 0.8139, 0.2023, 0.2516], ["O", 0.9067, 0.1195, 0.7284], ["Ga", 0.4669, 0.0881, 0.3619], ["O", 0.0915, 0.4099, 0.1204], ["N", 0.8589, 0.9608, 0.443], ["O", 0.7625, 0.9104, 0.0459], ["O", 0.0032, 0.3481, 0.7096], ["N", 0.0728, 0.1163, 0.5665], ["Ga", 0.8771, 0.5967, 0.6269], ["Ga", 0.7659, 0.7702, 0.2434], ["Ga", 0.3518, 0.5949, 0.5435], ["N", 0.8455, 0.4968, 0.7529], ["O", 0.8015, 0.7176, 0.393], ["Ga", 0.0163, 0.204, 0.9672], ["O", 0.5324, 0.0234, 0.0643], ["Ga", 0.7329, 0.1043, 0.7444], ["N", 0.2445, 0.0117, 0.0579], ["O", 0.7197, 0.4491, 0.017], ["Ga", 0.5265, 0.5707, 0.347], ["O", 0.7152, 0.2414, 0.8374], ["O", 0.1322, 0.4779, 0.896], ["O", 0.562, 0.7128, 0.4422], ["Ga", 0.1721, 0.9966, 0.6225], ["O", 0.9035, 0.2617, 0.5145], ["N", 0.5591, 0.9814, 0.4456], ["O", 0.6767, 0.8476, 0.6073], ["O", 0.4915, 0.2232, 0.4544], ["O", 0.3016, 0.5183, 0.6825], ["Ga", 0.4174, 0.4522, 0.7676], ["Ga", 0.5728, 0.7201, 0.6064], ["O", 0.3193, 0.3877, 0.3188], ["O", 0.3816, 0.7821, 0.0465], ["Ga", 0.1886, 0.1728, 0.465], ["Ga", 0.5705, 0.9733, 0.6076], ["Ga", 0.5984, 0.297, 0.7381], ["Ga", 0.2183, 0.5234, 0.3058], ["Ga", 0.3872, 0.3478, 0.4625], ["Ga", 0.581, 0.1737, 0.1067], ["Ga", 0.2516, 0.8515, 0.9995], ["O", 0.9178, 0.8155, 0.2138], ["O", 0.6989, 0.6026, 0.6119], ["Ga", 0.6437, 0.2029, 0.5128], ["O", 0.3484, 0.4369, 0.9097], ["Ga", 0.2524, 0.9341, 0.355], ["O", 0.5778, 0.4556, 0.7901], ["O", 0.4092, 0.7313, 0.6041], ["Ga", 0.0712, 0.7775, 0.1928], ["O", 0.4984, 0.59, 0.0073], ["O", 0.8627, 0.5307, 0.2215], ["Ga", 0.7894, 0.5942, 0.0481], ["Ga", 0.9796, 0.4459, 0.8383], ["O", 0.9295, 0.3008, 0.2845], ["O", 0.7486, 0.099, 0.5785], ["N", 0.6832, 0.3383, 0.5996], ["Ga", 0.8083, 0.8226, 0.5191], ["Ga", 0.3931, 0.2831, 0.9342], ["O", 0.2561, 0.618, 0.4246], ["Ga", 0.3987, 0.3242, 0.2018], ["Ga", 0.567, 0.4577, 0.0565], ["N", 0.7449, 0.1915, 0.0968], ["O", 0.1993, 0.8363, 0.617], ["N", 0.4689, 0.4901, 0.4932], ["O", 0.886, 0.0583, 0.223], ["O", 0.2671, 0.2868, 0.5352], ["Ga", 0.3323, 0.8208, 0.718], ["O", 0.7528, 0.664, 0.9045], ["Ga", 0.8292, 0.0479, 0.0702], ["O", 0.9354, 0.0656, 0.958], ["Ga", 0.4245, 0.099, 0.7447], ["Ga", 0.2391, 0.062, 0.8846], ["N", 0.6514, 0.8836, 0.2542], ["Ga", 0.1441, 0.0606, 0.1739], ["Ga", 0.2122, 0.5865, 0.7994], ["O", 0.2646, 0.0269, 0.4806], ["O", 0.2669, 0.0861, 0.718], ["Ga", 0.9245, 0.9765, 0.8196], ["O", 0.5365, 0.3007, 0.0113], ["O", 0.7044, 0.1601, 0.356], ["Ga", 0.2243, 0.4389, 0.0273], ["Ga", 0.6285, 0.4729, 0.5331], ["O", 0.3342, 0.6973, 0.8319], ["Ga", 0.5161, 0.8339, 0.3434], ["N", 0.8913, 0.494, 0.5002], ["Ga", 0.9711, 0.3775, 0.4269], ["O", 0.4624, 0.6857, 0.2587], ["O", 0.6979, 0.673, 0.1414], ["O", 0.9191, 0.7489, 0.6085], ["O", 0.0945, 0.6329, 0.2463], ["Ga", 0.0535, 0.2009, 0.7086], ["O", 0.5683, 0.6795, 0.7657], ["O", 0.1674, 0.1699, 0.3024], ["Ga", 0.9062, 0.0995, 0.5471], ["O", 0.0426, 0.9397, 0.7246], ["O", 0.0615, 0.1804, 0.115], ["O", 0.1235, 0.1774, 0.8578], ["O", 0.2997, 0.3026, 0.0713], ["N", 0.0746, 0.6636, 0.783], ["Ga", 0.3895, 0.0312, 0.1362], ["O", 0.4471, 0.9345, 0.7062], ["O", 0.9261, 0.33, 0.9466], ["N", 0.4568, 0.172, 0.2147], ["Ga", 0.9512, 0.9424, 0.3123], ["O", 0.948, 0.5972, 0.0193], ["O", 0.3865, 0.1279, 0.9032], ["Ga", 0.0846, 0.2941, 0.2327], ["O", 0.5079, 0.4482, 0.2017], ["Ga", 0.8143, 0.5587, 0.3694], ["O", 0.5873, 0.8244, 0.9478], ["N", 0.3909, 0.9445, 0.2828], ["Ga", 0.6113, 0.8904, 0.0923], ["O", 0.9123, 0.8278, 0.8877], ["N", 0.111, 0.9236, 0.2724], ["Ga", 0.0616, 0.7883, 0.6877], ["Ga", 0.3991, 0.6444, 0.1211], ["N", 0.5726, 0.1235, 0.6865], ["O", 0.6676, 0.4994, 0.3784]]}, "run_times": ["r²SCAN and HSE06 on the channel's crystal in our DFT code (4 atoms): 11 s on 16 vCPUs (Intel Xeon).", "melt, quench and vibrations of the glass with PET-MAD, 6 runs (130 atoms): 6,587 to 6,992 s each on 4 vCPUs (AMD EPYC).", "r²SCAN relaxation of the glass in our DFT code, 6 runs (130 atoms): 190 to 612 s each on 16 vCPUs (AMD EPYC, Intel Xeon).", "levels of the glass in our DFT code, once with HSE06 and twice with dielectric-dependent PBE0, 6 runs (130 atoms): 542 to 1,882 s each on 16 vCPUs (AMD EPYC, Intel Xeon).", "melt and quench of the insulator on the channel with PET-MAD, 10 runs (311 atoms): 1,259 to 1,841 s each on 16 vCPUs (AMD EPYC).", "r²SCAN relaxation of the stack in our DFT code, 10 runs (401 atoms): 357 to 1,162 s each on 16 vCPUs (Intel Xeon)."]}